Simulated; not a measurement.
{"formula": "Sb", "space_group": "R-3m", "property": "relaxed structure and ground state", "method": {"name": "BLYP", "program": "dft", "in_general": "The crystal is relaxed with density functional theory in a plane-wave PAW code, using BLYP, a GGA functional, with spin. DFT starts from a learned potential's guess (PET-MAD or PET-OMat) where that lies near the starting structure, and from the starting structure too where the guess goes far. A few collinear magnetic orders are tried wherever a moment survives, and the relaxation keeps the starting symmetry unless such an order lowers it. All this is at 0 K, for perfectly ordered crystals, without zero-point energy, spin–orbit coupling, a Hubbard U or long-range dispersion forces."}, "caution": "Some of these results are doubtful; see the notes after them.", "structure": {"cell": {"a": 4.255, "c": 31.653}, "sites": [["Sb", "6c", 0, 0, 0.1922]], "relaxed_in": "BLYP", "starting_structure": "a measured one from the Crystallography Open Database", "before_relaxation": {"space_group": "R-3m", "cell": {"a": 4.308, "c": 11.274}, "sites": [["Sb", "6c", 0, 0, 0.2335]]}}, "values": {"volume_Å3_per_atom": 82.73, "density_g_per_cm3": 2.44, "formation_energy_eV_per_atom": 0.0, "band_gap_eV": 1.36, "least_direct_gap_eV": 1.36, "magnetic_order": "none"}, "measured": ["The calculation began from the structure of COD 9009655 (Schiferl and Barrett, Journal of Applied Crystallography, 1969, doi:10.1107/S0021889869006443)."], "notes_on_the_results": {"notes": ["Relaxed Sb: space group R-3m, 2 atoms in the primitive cell, 82.73 Å³ per atom, 2.44 g/cm³", "Neighbours: Sb has 3 Sb at 2.94 Å [trigonal pyramid].", "The strongest bonds, judged by their lengths, form layers.", "DFT ends in this structure from a learned potential's guess, which lay near the starting structure.", "Formation energy: 0.000 eV per atom, from rhombohedral Sb (space group R-3m).", "Magnetism: no moments survive from a start with parallel spins.", "Band gap (BLYP): 1.36 eV, direct, at the zone-boundary point k = (0, 0, 1.5). Here k is in the reciprocal axes of the conventional cell."], "on_the_method": {"caveats": ["Its layers, chains or molecules are all but unbound in this functional, so its volume probably depends on where the relaxation stopped."]}}, "run_times": {"this_calculation": ["BLYP single point (2 atoms, 162 k-points, spin-polarised): 3 s on 4 vCPUs (Intel Xeon).", "BLYP relaxation, unconverged (2 atoms, 320 k-points, 30 steps): 35 s on 4 vCPUs (Intel Xeon).", "BLYP relaxation, 3 runs (2 atoms): from 4 s (196 k-points, 2 steps) to 36 s (338 k-points, 17 steps) on 4 vCPUs (Intel Xeon), summing to 63 s.", "BLYP single point with band energies, 2 runs (2 atoms, 64 k-points): 3 s (bands at 48 k-points) and 3 s (bands at 56 k-points) on 4 vCPUs (Intel Xeon).", "Together these used 7.1 vCPU-minutes."]}}